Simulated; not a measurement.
{"formula": "Ra4Mn3CmO12", "space_group": "R-3m", "property": "magnetic ordering temperature, exchange couplings and magnons", "method": {"name": "r²SCAN linear response, with a classical Monte Carlo", "program": "The DFT code and UppASD 6.0.2", "known_error": "For each of ten metals of 3d elements in our tests, it gave too high an ordering temperature, by a factor of up to two, and for SrFeO₃ by four."}, "notes": ["The spins are turned slightly, with all the electrons free to relax, and the energy is mapped on E = −Σ J e·e over pairs of unit vectors, so a positive J favours parallel spins.", "The response is on a k-mesh of 392 points, with 212 empty bands and a smearing of 0.1 eV.", "The response leaves out the U with which the crystal was relaxed.", "The Curie–Weiss temperature is much rougher than an ordering temperature, and can have the wrong sign where couplings compete.", "An element's sites are numbered as they come in the structure.", "The remaining notes are on the crystal's structure and ground state.", "Nearly all the compounds of Cm and Ra from which the hull is built are copies of like elements' compounds, so a missing competing phase is likelier than usual.", "r²SCAN+U can choose the wrong magnetic order, or give one to a crystal that really has none."], "caution": "Some of these results are doubtful; see the notes after them.", "structure": {"cell": {"a": 5.932, "c": 28.723}, "sites": [["Ra", "6c", 0, 0, 0.2164], ["Ra", "6c", 0, 0, 0.3693], ["Mn", "3a", 0, 0, 0], ["Mn", "6c", 0, 0, 0.088], ["Cm", "3b", 0, 0, 0.5], ["O", "18h", 0.1425, 0.8575, 0.9576], ["O", "18h", 0.1561, 0.8439, 0.1224]], "relaxed_in": "r²SCAN+U (U = 1.7 eV on Mn)", "starting_structure": "a guess, made by putting other elements into another crystal's structure, with its cell estimated from like compounds, by learned potentials and a fit to DFT's volumes"}, "values": {"curie_temperature_K": null}, "ground_state": {"method": "r²SCAN+U", "program": "dft", "energy_above_hull_meV_per_atom": 7, "magnetic_order": "ferrimagnetic"}, "notes_on_the_results": {"notes": ["Because of the f moments of Cm, none of the figures below is given as a value.", "An oxide or a halide without a gap is often a false metal, whose couplings can be far from the real crystal's.", "In this calculation it is a metal. Its spins are Mn1 2.90, Mn2 2.89 and Cm 6.10 μB, with what they induce around them. Spin–orbit coupling is left out, and the functional describes the f moments of Cm badly, so what follows may be far from the truth.", "The chief couplings in meV, each with the first atom's number of such neighbours and how their spins lie: Mn1–Mn2 −28.7 (2 at 2.53 Å, opposed); Mn2–Cm +10.0 (3 at 4.10 Å, parallel); Mn1–Cm +0.39 (6 at 5.89 Å, opposed); Mn2–Mn2 −1.8 (6 at 5.93 Å, parallel); Cm–Cm +1.0 (6 at 5.93 Å, parallel).", "All of one atom's couplings add up to: Mn1 +55.0, Mn2 +48.5, Cm +64.2 meV. In such a sum each counts as positive where it favours this order. The model fades them out between 7 and 14 Å, and each sum is of the faded ones, though the chief couplings are given whole. In the model, parallel spins lie 28 meV per spin above this order, with the structure held.", "In the model this order is stable against every small turn, so no spiral, canting or other order lies lower.", "In a classical Monte Carlo (UppASD) it orders at 109 K, against 211 K in mean field. The Curie–Weiss temperature is +79 K. In a ferrimagnet the Curie–Weiss temperature describes only the susceptibility far above the transition, and says little about the transition itself.", "Magnons, by UppASD's linear spin-wave theory without anisotropy: their band is 54 meV wide, and the stiffness D of ħω = Dq² is 72 meV Å², the geometric mean of three principal values that run from 52 to 140. That is an exchange stiffness A of 0.89 pJ/m. The higher magnons would be broadened by the electrons' spin flips.", "The remaining notes are on the crystal's structure and ground state.", "The crystal comes out as a metal with its U, which suits insulators: a U favours moments, and an order of charges or orbitals that would open a gap can be missed."]}, "run_times": {"this_property": ["r²SCAN single point (20 atoms, 64 k-points, spin-polarised, light settings): 66 s on 4 vCPUs (Intel Xeon).", "r²SCAN single point with exchange couplings (20 atoms, 392 k-points, spin-polarised): 51 min on 32 vCPUs (Intel Xeon).", "UppASD, classical Heisenberg Monte Carlo temperature scan with the model's ground state and spin waves (4 spins and 311 couplings per cell, supercells of some thousands of spins): 20 s on 16 vCPUs (AMD EPYC).", "Together these used 27 vCPU-hours."]}}